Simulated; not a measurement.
{"material": "amorphous SiO₂/largely crystalline HfO₂ with an oxide layer of 50% Li and 50% P", "family": "dipole layers between amorphous silica and largely crystalline hafnia", "design": {"dopant": "Li", "codopant": "P", "share": 50}, "added_cations_1e14_per_cm2": {"Li": 3.63, "P": 3.63}, "method": "Learned potentials made this structure. NEP89 quenched the two films, and PET-MAD relaxed them, and then, with every mass set to 25 u, melted the middle of the stack at 5000 K, held it at 3200 K for 4.5 ps, cooled it to 1400 K in 9 ps and then to 100 K, and relaxed it. r²SCAN at 500 eV (PAW, Γ point, dipole correction) then relaxed it for up to 12 steps, towards 0.12 eV/Å. Atoms tagged 0 stayed where the potentials put them, and those tagged 2 moved as one body. The undoped stacks' and crystalline oxides' values were calculated beforehand in the DFT code, with the same PAW files. A threshold shift is the vacuum step of a blank, which is the same stack with a layer of HfO₂, less this stack's. In trials with P alone, no chain of bonds joined the silica to the hafnia in 3 of 16 cells. The shift of such a cell is that of two separate faces with the oxide between them, and not of a bonded gate stack.", "check_against_measurements": "This method missed its check: for six elements, differences between mean shifts were 0.32 V off, where 0.25 was allowed and predicting no change gives 0.44. That supports a large change's direction, and not its size. The other quantities are unchecked. No measured shift was compared for Li. No measured shift was compared for P.", "limits": "There is no silicon channel, gate metal or fixed charge, and the layer was put at the interface by hand. The potentials have no explicit long-range electrostatics. PET-MAD's energies favour large dipoles more than r²SCAN's do, so it probably exaggerates differences between layers. The slab's free faces can set its gap. The melt's height is fixed by an assumed volume for each oxide, which the added thickness mostly repeats.", "note": "This is one small glass. Its step scatters from glass to glass by 0.6 to 1.2 V, depending on the layer, so only the mean of many is a prediction. A state's shares are as the DFT code divides it among the atoms, and another division would give other shares.", "zero_of_the_shifts": "The blank only adds HfO₂ to HfO₂, which should shift nothing, yet its vacuum step lies 0.26 ± 0.05 V from that of the stack with no layer, for an unknown cause. So the zero of these shifts is unsure by about that much, and those from the blank were mostly more negative than the measured ones.", "threshold_shift_of_all_cells_V": {"mean": -0.717, "standard_error": 0.1, "cells": 127, "mean_from_the_stack_with_no_layer": -0.445}, "r2SCAN": {"vacuum_step_hafnia_less_silica_eV": -1.487, "slab_gap_eV": 4.309, "highest_filled_state_shares": {"Si": 0.0, "O": 0.94, "Hf": 0.06, "P": 0.0, "Li": 0.0}, "lowest_empty_state_shares": {"Si": 0.0, "O": 0.39, "Hf": 0.61, "P": 0.0, "Li": 0.0}, "threshold_shift_V": -0.818, "largest_force_left_eV_per_angstrom": 0.409, "dopants": {"Li": {"effective_coordination_number": 2.84, "oxygen_bond_angstrom": 1.913, "share_of_its_oxygens_on_Si": 0.25, "share_of_its_oxygens_on_Hf": 0.58}, "P": {"effective_coordination_number": 3.93, "oxygen_bond_angstrom": 1.539, "share_of_its_oxygens_on_Si": 0.25, "share_of_its_oxygens_on_Hf": 0.56}}, "Si_O_Si_bridges": 43, "oxygens_on_one_Si": 9, "O_O_bonds": 0}, "structure_from_the_learned_potentials": {"cell_angstrom": [10.5, 10.5, 29.0], "elements": "Si O Si Si Si O O Si O O Si O O O O O Si O Si O O O O Si O Si Si O O O O Si O O O Si Si Si O O O Si Si Si Si O Si O O O O O O Si O O Si O O O O O O O O O Si O O Si O O Hf Hf O O O O Hf O Hf O O O O O O O Hf O O O O Hf Hf O O O Hf Hf O O Hf Hf O O O Hf O O O O O O O Hf Hf O Hf O O O O O O O O Hf O Hf O Hf Hf O O Hf O Hf O Hf O Hf Hf O P P O O O Li O O Li P O O O Li Li O O O O P", "tags": "00010100000110000111010101100011010000111011011010101100001101001110101121222121112211121121222212212221221122112221221111221112121121122122111111111111111111111111", "positions_angstrom": [[4.517, 4.554, 6.296], [3.075, 4.313, 6.989], [4.161, 9.939, 6.313], [8.697, 7.225, 12.462], [8.043, 7.101, 6.379], [4.353, 0.751, 10.336], [4.951, 3.144, 5.64], [3.866, 0.668, 8.794], [1.1, 3.578, 8.656], [8.564, 9.489, 8.745], [5.426, 1.963, 6.657], [0.126, 9.933, 10.58], [10.184, 3.293, 13.031], [9.339, 2.092, 8.384], [1.422, 2.11, 6.549], [8.844, 5.83, 5.782], [1.598, 0.598, 7.13], [8.597, 0.531, 14.432], [3.729, 1.378, 11.691], [8.725, 8.087, 11.08], [9.036, 8.365, 6.441], [3.862, 5.43, 11.392], [6.899, 2.22, 7.222], [2.377, 5.782, 14.613], [2.257, 0.732, 8.608], [4.169, 6.757, 10.555], [9.61, 8.838, 9.922], [7.51, 6.721, 7.876], [4.508, 1.939, 8.01], [8.569, 0.456, 6.488], [2.805, 7.148, 9.722], [1.638, 7.439, 8.651], [5.689, 4.797, 7.403], [2.932, 7.086, 13.851], [2.621, 10.382, 6.094], [6.006, 6.187, 8.175], [9.541, 4.578, 6.498], [8.461, 1.982, 7.003], [4.35, 7.925, 11.679], [5.516, 6.372, 9.725], [0.189, 7.734, 9.314], [9.264, 9.726, 7.277], [2.892, 4.391, 12.097], [3.347, 8.319, 12.913], [1.624, 3.633, 7.103], [2.219, 0.852, 11.732], [1.092, 10.179, 11.885], [5.227, 0.574, 5.842], [9.726, 5.964, 12.259], [0.638, 4.596, 6.239], [1.401, 4.65, 11.596], [5.017, 7.252, 7.454], [0.148, 0.161, 13.04], [5.267, 10.497, 14.036], [9.304, 4.631, 8.131], [4.519, 5.859, 5.305], [5.155, 7.275, 5.828], [0.322, 10.137, 7.322], [6.298, 4.51, 14.022], [8.833, 8.48, 13.664], [6.736, 7.377, 5.444], [1.969, 8.854, 12.239], [4.384, 8.617, 5.407], [4.37, 9.854, 7.953], [1.866, 7.397, 7.156], [9.699, 3.794, 10.557], [10.318, 4.449, 11.922], [8.979, 3.137, 5.981], [4.105, 9.384, 13.875], [10.008, 3.449, 9.016], [3.629, 2.989, 11.751], [2.984, 4.509, 13.726], [3.641, 2.814, 22.175], [1.73, 6.655, 19.585], [8.884, 1.403, 21.689], [3.643, 1.442, 23.649], [1.894, 3.932, 21.872], [3.411, 0.117, 19.52], [0.142, 2.817, 22.17], [0.226, 5.434, 19.675], [7.112, 3.805, 18.409], [3.074, 5.42, 18.577], [5.39, 1.403, 21.689], [3.639, 6.701, 23.62], [1.664, 1.543, 17.594], [0.11, 2.591, 20.014], [8.502, 10.152, 18.42], [1.896, 9.188, 21.861], [5.129, 1.36, 19.585], [9.81, 2.935, 15.713], [7.142, 4.262, 23.693], [3.593, 2.614, 20.019], [3.638, 4.259, 23.695], [0.145, 8.072, 22.141], [5.39, 5.41, 23.259], [8.89, 3.929, 21.878], [1.817, 8.175, 18.184], [3.647, 9.498, 23.679], [8.894, 0.147, 23.267], [7.028, 0.503, 17.16], [5.389, 3.93, 21.883], [0.144, 4.262, 23.688], [7.144, 8.068, 22.145], [10.29, 9.023, 18.273], [0.141, 6.702, 23.613], [5.387, 6.657, 21.667], [8.748, 4.829, 17.798], [8.944, 6.286, 19.494], [5.399, 9.186, 21.864], [1.894, 6.661, 21.663], [3.144, 5.779, 16.089], [7.684, 9.307, 15.828], [7.139, 1.444, 23.65], [0.146, 9.499, 23.679], [0.143, 1.443, 23.64], [9.074, 1.318, 19.54], [3.646, 8.069, 22.142], [7.139, 6.702, 23.621], [10.299, 1.725, 14.236], [5.784, 5.175, 17.915], [7.106, 2.324, 20.048], [0.291, 0.116, 19.524], [8.886, 6.658, 21.664], [7.148, 9.498, 23.684], [8.277, 2.04, 17.794], [3.722, 7.717, 20.001], [5.131, 7.706, 17.819], [1.893, 5.41, 23.252], [9.183, 7.437, 17.795], [7.139, 2.815, 22.176], [7.262, 5.11, 19.943], [3.738, 9.013, 18.287], [8.891, 5.409, 23.254], [5.682, 10.25, 18.41], [0.022, 7.928, 20.032], [5.396, 0.147, 23.268], [1.897, 1.405, 21.687], [9.954, 4.78, 16.135], [8.894, 9.187, 21.862], [1.897, 0.148, 23.265], [5.766, 2.195, 17.825], [1.826, 1.52, 19.594], [5.626, 6.56, 19.449], [7.174, 7.678, 19.959], [2.735, 4.706, 17.241], [1.707, 0.489, 16.475], [5.612, 0.687, 15.453], [3.486, 3.473, 16.932], [3.026, 10.208, 16.644], [5.051, 3.356, 13.514], [8.473, 5.515, 14.905], [6.674, 9.746, 13.53], [7.552, 7.539, 16.618], [8.002, 9.62, 14.36], [7.3, 6.536, 12.92], [1.214, 4.592, 17.206], [4.777, 1.151, 12.95], [4.458, 2.032, 16.476], [5.082, 6.288, 16.523], [0.473, 10.07, 16.599], [6.363, 6.744, 15.26], [0.811, 5.683, 14.822], [1.618, 1.23, 15.127], [7.051, 5.766, 14.335]]}, "structure_after_r2SCAN": {"cell_angstrom": [10.5, 10.5, 29.0], "elements": "Si O Si Si Si O O Si O O Si O O O O O Si O Si O O O O Si O Si Si O O O O Si O O O Si Si Si O O O Si Si Si Si O Si O O O O O O Si O O Si O O O O O O O O O Si O O Si O O Hf Hf O O O O Hf O Hf O O O O O O O Hf O O O O Hf Hf O O O Hf Hf O O Hf Hf O O O Hf O O O O O O O Hf Hf O Hf O O O O O O O O Hf O Hf O Hf Hf O O Hf O Hf O Hf O Hf Hf O P P O O O Li O O Li P O O O Li Li O O O O P", "tags": "00010100000110000111010101100011010000111011011010101100001101001110101121222121112211121121222212212221221122112221221111221112121121122122111111111111111111111111", "positions_angstrom": [[4.517, 4.554, 6.296], [3.075, 4.313, 6.989], [4.161, 9.939, 6.313], [8.58, 7.0, 12.316], [8.043, 7.101, 6.379], [4.393, 0.676, 10.306], [4.951, 3.144, 5.64], [3.866, 0.668, 8.794], [1.1, 3.578, 8.656], [8.564, 9.489, 8.745], [5.426, 1.963, 6.657], [0.177, 9.585, 10.438], [9.954, 3.127, 13.031], [9.339, 2.092, 8.384], [1.422, 2.11, 6.549], [8.844, 5.83, 5.782], [1.598, 0.598, 7.13], [8.403, 0.185, 14.369], [3.654, 1.114, 11.659], [8.637, 7.846, 10.926], [9.036, 8.365, 6.441], [3.77, 5.116, 11.266], [6.899, 2.22, 7.222], [2.208, 5.432, 14.609], [2.257, 0.732, 8.608], [3.984, 6.494, 10.472], [9.55, 8.612, 9.803], [7.51, 6.721, 7.876], [4.508, 1.939, 8.01], [8.569, 0.456, 6.488], [2.635, 6.794, 9.578], [1.546, 7.288, 8.497], [5.689, 4.797, 7.403], [2.716, 6.784, 13.903], [2.621, 10.382, 6.094], [6.006, 6.187, 8.175], [9.541, 4.578, 6.498], [8.461, 1.982, 7.003], [3.957, 7.65, 11.618], [5.408, 6.286, 9.705], [0.044, 7.488, 9.086], [9.264, 9.726, 7.277], [2.8, 4.148, 12.072], [3.022, 8.008, 12.913], [1.624, 3.633, 7.103], [2.26, 0.372, 11.667], [0.941, 9.944, 11.83], [5.227, 0.574, 5.842], [9.67, 5.806, 12.247], [0.638, 4.596, 6.239], [1.298, 4.456, 11.667], [5.017, 7.252, 7.454], [-0.13, 0.245, 12.665], [5.088, 10.126, 13.894], [9.304, 4.631, 8.131], [4.519, 5.859, 5.305], [5.155, 7.275, 5.828], [0.322, 10.137, 7.322], [6.319, 4.099, 13.698], [8.711, 8.24, 13.492], [6.736, 7.377, 5.444], [1.572, 8.57, 12.451], [4.384, 8.617, 5.407], [4.37, 9.854, 7.953], [1.888, 7.492, 7.038], [9.632, 3.706, 10.544], [10.21, 4.277, 11.954], [8.979, 3.137, 5.981], [3.884, 9.086, 13.749], [10.008, 3.449, 9.016], [3.42, 2.697, 11.76], [2.939, 4.251, 13.698], [3.16, 2.042, 21.958], [1.218, 5.854, 19.336], [8.403, 0.631, 21.473], [3.162, 0.67, 23.432], [1.413, 3.16, 21.656], [2.948, -0.593, 19.314], [-0.339, 2.045, 21.953], [-0.307, 4.694, 19.647], [6.692, 3.096, 18.204], [2.969, 4.754, 18.589], [4.908, 0.631, 21.472], [3.158, 5.93, 23.403], [1.275, 0.847, 17.399], [-0.361, 1.834, 19.801], [8.081, 9.384, 18.228], [1.415, 8.417, 21.644], [4.668, 0.654, 19.389], [9.711, 2.71, 15.705], [6.66, 3.49, 23.477], [3.119, 1.9, 19.805], [3.157, 3.488, 23.478], [-0.337, 7.3, 21.924], [4.908, 4.638, 23.042], [8.409, 3.157, 21.661], [1.376, 7.447, 17.976], [3.166, 8.726, 23.462], [8.413, -0.625, 23.05], [6.602, -0.169, 17.028], [4.908, 3.158, 21.666], [-0.338, 3.49, 23.471], [6.663, 7.296, 21.928], [9.9, 8.299, 18.043], [-0.34, 5.93, 23.396], [4.906, 5.885, 21.45], [8.342, 4.129, 17.672], [8.441, 5.549, 19.314], [4.918, 8.414, 21.647], [1.412, 5.89, 21.446], [2.955, 5.351, 16.096], [7.443, 8.822, 15.622], [6.658, 0.672, 23.434], [-0.336, 8.728, 23.462], [-0.338, 0.671, 23.423], [8.632, 0.557, 19.35], [3.164, 7.297, 21.926], [6.658, 5.93, 23.405], [10.012, 1.499, 14.182], [5.444, 4.505, 17.601], [6.658, 1.545, 19.834], [-0.126, -0.63, 19.288], [8.404, 5.886, 21.447], [6.667, 8.727, 23.468], [7.864, 1.328, 17.595], [3.244, 7.034, 19.798], [4.706, 7.03, 17.636], [1.412, 4.638, 23.035], [8.97, 6.577, 17.431], [6.658, 2.044, 21.959], [6.748, 4.339, 19.762], [3.281, 8.295, 18.116], [8.41, 4.638, 23.037], [5.238, 9.56, 18.235], [-0.458, 7.181, 19.786], [4.915, -0.624, 23.051], [1.416, 0.634, 21.471], [9.666, 4.572, 16.15], [8.413, 8.415, 21.645], [1.416, -0.624, 23.048], [5.283, 1.551, 17.663], [1.378, 0.794, 19.394], [5.124, 5.802, 19.204], [6.728, 6.908, 19.714], [2.477, 4.276, 17.197], [1.308, -0.198, 16.274], [5.362, 0.205, 15.354], [2.863, 2.943, 16.704], [2.616, 9.509, 16.43], [4.951, 3.005, 13.426], [8.274, 5.296, 14.814], [6.505, 9.424, 13.353], [7.356, 6.96, 16.29], [7.81, 9.292, 14.215], [7.188, 6.267, 12.734], [0.961, 4.545, 17.371], [4.688, 0.886, 12.913], [3.948, 1.489, 16.353], [4.878, 5.741, 16.294], [0.077, 9.382, 16.39], [6.039, 6.306, 14.97], [0.652, 5.264, 14.824], [1.222, 0.594, 14.957], [6.896, 5.423, 14.092]]}, "run_times": ["melt and quench of 2 cells with the learned potential PET-MAD, 64 runs (164 atoms): 2,331 to 5,961 s each on 4 vCPUs (AMD EPYC, Intel Xeon).", "r²SCAN relaxation, 128 runs (164 atoms): 110 to 1,378 s each on 16 vCPUs (AMD EPYC, Intel Xeon).", "HSE06 single point, 4 runs (164 atoms): 411 to 694 s each on 16 vCPUs (AMD EPYC, Intel Xeon)."]}